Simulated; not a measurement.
{"formula": "BaLaPd10", "space_group": "Pmmm", "property": "Bader charges", "method": {"name": "r²SCAN, with Bader's analysis of the density", "program": "our DFT code", "known_error": "In our tests on over 100 crystals, our DFT code's and VASP's mean charges of an element differed by 0.01 e in the median, and by about 0.3 e at most, in perchlorates, where our DFT code's match a calculation with all the electrons."}, "notes": ["A Bader charge is not an oxidation state: in a salt it's usually smaller, and in an alloy it also counts how the atoms share the space.", "Our own script averages the atoms' charges, and gives any maximum of the density on a bond between two like atoms of a non-metal or metalloid to those atoms.", "Electrons between the atoms, as in an electride, count as an atom's unless the density has a maximum there."], "structure": {"cell": {"a": 4.423, "b": 5.44, "c": 9.418}, "sites": [["Ba", "1a", 0, 0, 0], ["La", "1g", 0, 0.5, 0.5], ["Pd", "1d", 0.5, 0, 0.5], ["Pd", "1f", 0.5, 0.5, 0], ["Pd", "2q", 0, 0, 0.3411], ["Pd", "2r", 0, 0.5, 0.178], ["Pd", "4v", 0.5, 0.2524, 0.2559]], "relaxed_in": "r²SCAN", "starting_structure": "a calculated one from the Alexandria database"}, "values": {"mean_charges_e": {"Ba": 1.31, "La": 1.72, "Pd": -0.3}, "mean_basin_volumes_Å3": {"Ba": 23.6, "La": 20.9, "Pd": 18.2}}, "ground_state": {"method": "r²SCAN", "program": "our DFT code", "energy_above_hull_meV_per_atom": 0, "magnetic_order": "none"}, "run_times": {"this_property": ["Our DFT code, r²SCAN single point with Bader charges (12 atoms, 392 k-points): 18 s on 16 vCPUs (AMD EPYC)."]}}